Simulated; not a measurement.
{"formula": "ZrAlGe", "space_group": "Cmcm", "property": "relaxed structure and formation energy", "method": {"name": "r²SCAN", "program": "dft", "known_error": "On alloys and other crystals with few anions or none in our tests, it missed measured formation enthalpies by 0.05 eV per atom and volumes by 1.5% on average. Its competing phases and elements may have used any of our builds. Put on one zero, their energies agreed within 0.13 meV per atom in nine of ten, but about one magnetic run in fifty ended in another state."}, "notes": ["A learned potential took the relaxation's first steps, and DFT finished it. No distortion of lower symmetry was looked for, except any that an order of spins or orbitals brings, so the crystal may be unstable against one.", "The hull is built from a list of measured and predicted phases of these elements, in the same method. Most of those were relaxed by a learned potential and then loosely by DFT, which in a few left the potential's cell as it was.", "In our tests the cohesive energies of 22 transition metals missed by 0.4 eV per atom on average, and a compound carries its elements' errors in proportion.", "The states at the Fermi level are averaged over about 0.1 eV.", "The formation energy is relative to ω-Zr (lower in r²SCAN than its usual form), fcc Al and diamond Ge.", "Our list of phases has no other structure of this formula, so none was compared."], "structure": {"cell": {"a": 3.886, "b": 14.631, "c": 3.855}, "sites": [["Zr", "4c", 0, 0.0931, 0.25], ["Al", "4c", 0, 0.7515, 0.25], ["Ge", "4c", 0, 0.4283, 0.25]], "relaxed_in": "r²SCAN", "before_relaxation": {"source": "a calculated one from the Alexandria database", "space_group": "Cmcm", "cell": {"a": 3.888, "b": 14.681, "c": 3.89}, "sites": [["Zr", "4c", 0, 0.0933, 0.25], ["Al", "4c", 0, 0.7518, 0.25], ["Ge", "4c", 0, 0.4279, 0.25]]}}, "values": {"formation_energy_eV_per_atom": -0.562, "energy_above_hull_meV_per_atom": 78, "cohesive_energy_eV_per_atom": 4.95, "band_gap_eV": 0.0, "states_at_fermi_level_per_eV_per_atom": 0.43, "unenhanced_sommerfeld_coefficient_mJ_per_K2_per_mol_of_atoms": 1.01, "density_g_per_cm3": 5.78, "volume_Å3_per_atom": 18.26, "magnetic_order": "none", "dimensions_of_bonding": 3, "is_polar": false, "nearest_neighbours_Å": {"Al–Al": 2.74, "Zr–Ge": 2.75}, "neighbours": {"Zr": "6 Ge (4 at 2.75 and 2 at 3.10 Å), 4 Al (2 at 2.98 and 2 at 3.02 Å) and 2 Zr at 3.34 Å [distorted cuboctahedron]", "Al": "4 Al at 2.74 Å, 4 Zr (2 at 2.98 and 2 at 3.02 Å) and 4 Ge (2 at 3.24 and 2 at 3.26 Å) [distorted cuboctahedron]", "Ge": "6 Zr (4 at 2.75 and 2 at 3.10 Å), 2 Ge at 2.85 Å and 4 Al (2 at 3.24 and 2 at 3.26 Å) [distorted cuboctahedron]"}, "lowest_mixture_of_other_formulas": [{"formula": "ZrAl3", "space_group": "I4/mmm", "share_of_atoms": 0.4, "formation_energy_eV_per_atom": -0.525, "structure_is_from": "the Materials Project"}, {"formula": "Zr4AlGe7", "space_group": "I-4m2", "share_of_atoms": 0.4, "formation_energy_eV_per_atom": -0.638, "structure_is_by_analogy": true}, {"formula": "ZrGe", "space_group": "Pnma", "share_of_atoms": 0.2, "formation_energy_eV_per_atom": -0.875, "structure_is_from": "the Materials Project"}], "energy_above_that_mixture_meV_per_atom": 78}, "notes_on_the_results": {"notes": ["No lower state came from starting with parallel or opposed spins."]}, "run_times": {"relaxation_and_ground_state": ["The learned potential PET-MAD, first guess at the structure, which DFT may not use (6 atoms): 10 s on 4 vCPUs (Intel Xeon).", "r²SCAN single point, 10 runs: from 7 s (6 atoms, 72 k-points, spin-polarised) to 23 s (12 atoms, 160 k-points, spin-polarised, light settings) on 4 vCPUs (Intel Xeon), summing to 2.2 min.", "r²SCAN single point, 3 runs (12 atoms, spin-polarised, light settings): from 6 s (168 k-points) to 8 s (160 k-points) on 16 vCPUs (AMD EPYC), summing to 21 s.", "r²SCAN relaxation (6 atoms, 384 k-points, 7 steps): 26 s on 4 vCPUs (Intel Xeon).", "r²SCAN relaxation (6 atoms, 800 k-points, 5 steps): 8 s on 16 vCPUs (AMD EPYC).", "r²SCAN single point with band energies (6 atoms, 400 k-points, bands at 330 k-points): 6 s on 16 vCPUs (AMD EPYC).", "Together these used 20 vCPU-minutes."]}}